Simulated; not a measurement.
{"step": "SiCl4* → SiCl3* + Cl*", "covered_by": "PF3*, 6 in the cell, or 3.8 a nm²", "face": "PtSi(011)", "about": "Part of a network of reactions for the thermal atomic layer deposition of PtSi on itself. The slab was cut from the crystal at rev-vdW-DF2's lattice (a = 5.657, b = 3.626, c = 5.967 Å), and is 8.2 Å thick, with its lowest 50% of atoms held and Si outermost. In rev-vdW-DF2 it had the lowest surface energy of 37 endings of 9 low-index faces that aren't polar, each in its smallest cell, at chemical potentials midway between those of the film's equilibria with its two neighbouring solids. In rev-vdW-DF2's tests of this slab with Cl, CO and an adatom, a finer k-mesh than the energies' moved an energy of adsorption by up to 0.02 eV (1.4%), and more held layers by 0.11 eV (9.7%), where the percentages are of those energies' mean size.", "method": "Plane-wave PAW DFT in our DFT code. rev-vdW-DF2 made the structures and vibrations, from starts that learned potentials proposed, and r²SCAN+rVV10, optB88-vdW and RPBE are single points on those structures. optB88-vdW is close kin to rev-vdW-DF2, so their agreement shows little. RPBE has no dispersion, so it binds large fragments too weakly, to the slab and to each other. A star marks what is adsorbed. Energies are electronic, with no zero-point energy unless they say so. PET-MAD ran with D3 dispersion. The slab is Pt48Si48, with its lowest 48 atoms held, in a cell of 1.58 nm² by 27.5 Å, with a dipole correction. Its k-mesh is 2×2 shifted for structures and 2×2 shifted for energies, which are extrapolated from a Gaussian smearing of 0.2 eV. Each energy had a search for lower electronic states. rev-vdW-DF2's also tested for a magnet, and the other methods have spin only where it found one. In a bond or a structure the slab's atoms are marked (s) and the layer's (l), and z is from the slab's highest atom under the layer alone. Atoms count as bonded within 1.22 times the sum of their covalent radii plus 0.1 Å, and hollows of different stacking aren't told apart. Wavenumbers are with the slab held still, so by the reduced mass the stretch of a bond to one of its atoms is too low, by up to about half where that atom is much the lighter. The layer is held still too, so the stretch of a heavy atom's bond to one of its light atoms can be several times too low. The layer's copies are spectators, and whatever the equation names is added to them. Every structure has that same count, which stay whole on the slab but are arranged anew, and its energy is taken against the layer alone, as its own search arranged it, which needn't be the lowest way. What is added can squeeze the spectators into the rest of a small cell, which can cost more than on a wide face at this coverage. Only a metal atom that is added, bare or in a complex, may bond to spectators, and not if one of its ligands is their like. Any other bond to one counts as another species, and so as another step. Whether such a layer would form, or last at a process's temperature, isn't tested here. Each reactant and product is at its lowest found, in a cell of its own with the whole layer. But SiCl4* was sought by landing the free molecule, so a lower form may lie behind a barrier. A path may pass through such a form, and the values still count from the given one.", "the_layer_alone_in_rev-vdW-DF2": {"copies_by_their_bonds": {"P to 2 Si": 2, "P to 1 Si": 2, "P to 1 Pt": 2}}, "search": "The learned potential PET-MAD began 18 scans and 40 guesses with the bonds half made, tried tops in 64 further arrangements of the spectators, and refined the lowest. DFT tried 3 of its lowest paths, and a lower one may exist. Moves between sites, of the spectators too, are taken to be faster than the step.", "known_errors": ["Against 15 barriers of small molecules on Ru, Rh, Ir and NiAl, derived from measurements (three are those of functionals that match molecular beams, one of them RPBE), the mean absolute error was 0.41 eV (46% of the mean size) in rev-vdW-DF2, 0.50 (55%) in r²SCAN+rVV10, 0.35 (39%) in optB88-vdW and 0.16 (18%) in RPBE. On average rev-vdW-DF2 put the 7 from the gas 0.56 eV (77%) too low, the 5 splittings on the surface 0.29 eV (31%) too low and the 3 recombinations 0.28 eV (22%) too high. In rev-vdW-DF2, 29 differences between them of over 0.2 eV (0.87 on average) were 58% off, and 86% had the right sign. So rev-vdW-DF2 missed our pass mark (0.2 eV and 25%, with differences under 50% off and 85% right in sign). RPBE met it. Trends between faces are barely tested. No measured case had a halogen, a precursor or a large ligand, or was on Mo or a silicide.", "That check is of clean faces. Among spectators only two values were checked, water's binding among O on Ru and CO's barrier to burning among O on Rh (with 0.44 of a layer, against the measured 0.5), and the mean absolute error was 0.18 eV (20% of the mean size) in rev-vdW-DF2, 0.33 (37%) in r²SCAN+rVV10, 0.18 (21%) in optB88-vdW and 0.27 (30%) in RPBE. These are too few for a pass.", "A lower arrangement may exist. A fragment that is no step's reactant has seldom had such a start.", "Of 161 random states and tops on covered faces, a search twice as long from another seed found one lower by over 0.1 eV for 29 (18%), by 1.12 eV at most, and only a higher one for 25. It found one for 1 of the 2 that had none.", "In 14 random cases with no spin in the narrower cells, VASP's r²SCAN+rVV10 gave the saddles' heights over their two ends within 0.008 eV of this program's on average (1.0% of their mean size), and 0.04 eV at worst."], "outcome": "The top is a saddle that was converged on DFT's forces, with a negative curvature along its mode. DFT relaxations from its two sides gave the structures before and after it. Those could stop at 0.05 eV/Å, so either may be a shelf and no true minimum.", "top_above_the_reactants_eV": {"covered": {"optB88-vdW": 1.04, "RPBE": 2.12}, "clean": {"rev-vdW-DF2": 0.52, "r²SCAN+rVV10": 0.56, "optB88-vdW": 0.54, "RPBE": 0.79}}, "top_above_the_free_molecule_eV": {"covered": {"r²SCAN+rVV10": 0.79, "optB88-vdW": 0.51, "RPBE": 2.44, "signs": "agree"}, "clean": {"rev-vdW-DF2": 0.13, "r²SCAN+rVV10": 0.12, "optB88-vdW": 0.04, "RPBE": 1.03}}, "rise_of_the_top_from_the_clean_face_eV": {"r²SCAN+rVV10": 0.68, "optB88-vdW": 0.47, "RPBE": 1.41, "signs": "agree"}, "rates": {"about": "By transition-state theory, at kT/h over the highest in free energy of the top and the two sides, with no tunnelling, diffusion or count of equivalent paths. Where two fragments meet, a constant is per site, and is to be multiplied by both coverages. The adsorbate's atoms vibrate harmonically on a rigid slab, with imaginary modes and those under 50 cm⁻¹ raised to that, which understates the entropy of what is loosely bound. They leave out the layer's own vibrations and the entropy of its arrangements. The products apart have no energy here, so no rise to them is counted.", "°C": [200, 300, 400], "forward": {"rev-vdW-DF2_zero_point_change_to_the_top_eV": -0.02, "rev-vdW-DF2_prefactor_over_the_top_at_300_°C_per_s": "1.0e+12", "log10_rate_constant_per_s": {"rev-vdW-DF2": [-0.7, 1.5, 3.1], "r²SCAN+rVV10": [-0.8, 1.5, 3.1], "optB88-vdW": [1.1, 3.0, 4.4], "RPBE": [-10.3, -6.4, -3.6], "range": [11.4, 9.4, 8.0], "range_without_RPBE": [1.9, 1.5, 1.3]}}, "from_the_gas": {"about": "Of an ideal gas that is trapped at every collision, and then either leaves or takes this step, on 15 sites a nm². It assumes a free way to where the path begins, which may be a ready hole in the layer, so the real chance may be orders of magnitude lower.", "collisions_per_site_and_s_at_10_Pa": [6200.0, 5600.0, 5200.0], "log10_chance_per_collision_if_the_way_in_is_free": {"rev-vdW-DF2": [-13.3, -11.5, -10.2], "r²SCAN+rVV10": [-12.6, -10.9, -9.7], "optB88-vdW": [-9.5, -8.4, -7.6], "RPBE": [-30.1, -25.4, -22.0], "range": [20.6, 17.0, 14.4], "range_without_RPBE": [3.8, 3.1, 2.6]}}}, "in_rev-vdW-DF2": {"apart": {"SiCl4*": "it lies clear of the slab"}, "along_the_path": {"before": {"eV_against_the_top_on_the_structures_mesh": -0.45, "parting_Si2–Cl3_Å": 2.04, "bonded": "it lies clear of the slab"}, "top": {"eV_against_the_top_on_the_structures_mesh": 0.0, "parting_Si2–Cl3_Å": 2.12, "bonded": "Si to 1 Si"}, "after": {"eV_against_the_top_on_the_structures_mesh": -1.45, "parting_Si2–Cl3_Å": 4.06, "bonded": "Si to 1 Si; Cl to 1 Si"}}, "at_the_top": {"bonds_to_the_slab_Å": {"Si2–Si(s)": [2.72]}, "own_bonds_Å": {"Cl1–Si2": 2.09, "Si2–Cl3": 2.12, "Si2–Cl4": 2.1, "Si2–Cl5": 2.11}, "bader_charge_e": -0.27, "bader_charges_e": {"Cl1": -0.69, "Si2": 2.56, "Cl3": -0.7, "Cl4": -0.72, "Cl5": -0.72}, "work_function_eV": {"the_layer_alone": 5.01, "with_it": 5.43}, "wavenumbers_cm-1": "65i 35 40 54 74 80 134 144 165 218 223 328 436 494 526", "to_the_nearest_spectators_Å": ["Cl1–F(l) 2.92", "Cl3–F(l) 3.23", "Cl1–F(l) 3.30"], "structure_Å": "Cl1 0.00 0.00 2.83; Si2 -1.78 -1.07 2.67; Cl3 -1.58 -3.18 2.58; Cl4 -3.53 -0.12 2.01; Cl5 -2.28 -1.03 4.72; Si(s) -1.08 -1.11 0.04; F(l) 2.14 1.97 3.10; F(l) -1.90 -6.39 2.66; F(l) 2.06 -2.45 2.03"}}, "notes": ["The two faces' tops are bound in unlike ways, so their difference includes a change of path.", "In RPBE the reactant lies above the free molecule at this structure, so barriers and rates from that state mean little there."], "notes_on_the_results": {"doubts": ["The top, with the layer, moves an atom of the slab by about 1.44 Å, so it doesn't simply lie on the face as that was cut."]}, "run_times": ["a search for a fragment's layers with the learned potential PET-MAD (144 atoms): 4,446 s on 16 vCPUs (AMD EPYC).", "anneals by molecular dynamics, and relaxations with a learned potential, and not DFT (120 atoms): 120 s on one shared H100.", "relaxations with a learned potential, and not DFT (120 atoms): 2 s on one shared H100.", "rev-vdW-DF2 relaxation of a slab in our DFT code, 5 runs (120 atoms): 235 to 496 s each on 16 vCPUs (AMD EPYC, Intel Xeon).", "rev-vdW-DF2 single point on a slab in our DFT code, with a search for lower electronic states, 4 runs (120 to 125 atoms): 42 to 486 s each on 16 vCPUs (AMD EPYC).", "a search for a fragment's poses with the learned potential PET-MAD (101 atoms): 627 s on 16 vCPUs (Intel Xeon).", "a search for a step's saddles with the learned potential PET-MAD, 2 runs (101 to 125 atoms): 2,055 to 3,809 s each on 16 vCPUs (AMD EPYC, Intel Xeon).", "a search for a fragment's poses among spectators with the learned potential PET-MAD (125 atoms): 1,102 s on 16 vCPUs (Intel Xeon).", "rev-vdW-DF2 search for a saddle and its ends in our DFT code, with the learned potential PET-MAD choosing the steps (125 atoms): 6,481 s on 16 vCPUs (Intel Xeon).", "r²SCAN+rVV10 single point on a slab in our DFT code, with a search for lower electronic states, 2 runs (120 to 125 atoms): 362 to 537 s each on 16 vCPUs (Intel Xeon).", "optB88-vdW single point on a slab in our DFT code, with a search for lower electronic states, 2 runs (120 to 125 atoms): 180 to 186 s each on 16 vCPUs (Intel Xeon).", "RPBE single point on a slab in our DFT code, with a search for lower electronic states, 2 runs (120 to 125 atoms): 46 to 96 s each on 16 vCPUs (AMD EPYC, Intel Xeon).", "rev-vdW-DF2 force constants of an adsorbate by finite differences in our DFT code (125 atoms): 1,730 s on 16 vCPUs (Intel Xeon)."]}